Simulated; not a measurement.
{"formula": "MgMn3Ru3P4", "space_group": "P-6m2", "property": "magnetic ground state among collinear orders", "method": {"name": "r²SCAN", "program": "dft", "known_error": "On metals of V to Ni other than oxides and halides in our tests, it told rightly whether a magnet has a net moment or is an antiferromagnet in 82 of 96, made strong magnets' net moments 14% too large on average, and gave moments to 13 of 22 that have no magnetic order. Its competing phases and elements may have used any of our builds. Put on one zero, their energies agreed within 0.13 meV per atom in nine of ten, but about one magnetic run in fifty ended in another state."}, "notes": ["The moments are spins alone, and a site's is that within a sphere whose radius is about 0.4 of its atom's shortest bond.", "Plain r²SCAN's moments in the antiferromagnetic metals that we tested were about right where the measured ones are large, but 1 to 2 μB too high where those are about 2 μB or less. Plain r²SCAN also gives moments, small or large, to many metals that have no magnetic order."], "caution": "Some of these results are doubtful; see the notes after them.", "structure": {"cell": {"a": 7.162, "c": 3.35}, "sites": [["Mg", "1a", 0, 0, 0], ["Mn", "3j", 0.5428, 0.4572, 0], ["Ru", "3k", 0.1986, 0.8014, 0.5], ["P", "1c", "1/3", "2/3", 0], ["P", "3k", 0.8237, 0.1763, 0.5]], "relaxed_in": "r²SCAN", "starting_structure": "a calculated one from the Open Quantum Materials Database"}, "values": {"magnetic_order": "antiferromagnetic", "kind_of_order_is_decided_in_this_method": true, "net_moment_μB_per_formula_unit": 0.0, "site_moments_μB": {"Mn": [3.15, -3.15]}, "list_of_orders": [{"order": "the ground state's order (spins opposed in none of the Mn–Mn pairs at 2.68 Å, all at 3.39 Å and none at 4.46 Å)", "energy_meV_per_magnetic_atom": -11.6}, {"order": "parallel spins", "energy_meV_per_magnetic_atom": 0}, {"order": "spins opposed in none of the Mn–Mn pairs at 2.68 Å, none at 3.39 Å and 2/3 at 4.46 Å", "energy_meV_per_magnetic_atom": 6.8}, {"order": "spins opposed in none of the Mn–Mn pairs at 2.68 Å, all at 3.39 Å and 2/3 at 4.46 Å", "energy_meV_per_magnetic_atom": 29}]}, "ground_state": {"method": "r²SCAN", "program": "dft", "energy_above_hull_meV_per_atom": 21}, "notes_on_the_results": {"notes": ["By their coarse meshes of k-points, the list's energies can be several meV off.", "Spins are parallel out to 2.66 Å, and opposed in all of the Mn–Mn pairs at 3.35 Å and in all at 4.28 Å. The spins form alternating (001) layers, 3.4 Å apart.", "This is the lowest state found from nine collinear starts. The list's distances and energies, per Mn, are from rougher runs with fewer k-points, on the structure relaxed from parallel spins. With the two compared states relaxed and with the full k-points, this state lies 13.3 meV per Mn below parallel spins. The list leaves out further states, from +130 up."]}}